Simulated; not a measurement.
{"material": "I4₁/amd Sn(100) on Pm-3m VTc(110)", "family": "joints between two conductors", "design": {"substrate": "VTc", "film": "Sn", "fit": 1}, "method": "One abrupt interface between two stoichiometric slabs in vacuum, at 0 K, with the film strained to the substrate. Indices are on the axes of each space group's standard setting. Each crystal was relaxed beforehand in r²SCAN+rVV10 in VASP. The learned potential PET-MAD ranked its faces and endings, and with D3 chose the arrangement, and but for magnetic metals and some other magnets set the film's thinning and inner displacements and each slab's far face, which DFT holds as they are. r²SCAN+rVV10 in our DFT code (PAW, 480 eV, dipole correction) relaxed up to 6 Å on each side of the interface, and the same atoms of each slab alone, for up to three pairs of endings. The values are those of the pair with the highest work of separation less the cost of its two cuts, which is the potential's less what the bare slabs gain in DFT.", "check_against_measurements": {"summary": "The works were compared with published values for 30 pairs. The 6 pairs of solid elements, whose values rest on estimated surface energies, were 0.27 J/m² off (root mean square), but the 24 of a metal on a carbide, nitride or boride, mostly measured as liquid drops and then raised by 28% (the median by which the solid metals' calculated surface energies exceed their liquids' measured surface tensions), were 1.3 J/m² too high on average, and their differences hardly beat predicting none (1.15 against 1.26 J/m²). The work functions of 41 faces, nearly all of elements, were 0.31 eV off, and 0.11 eV too low on average. Works between other compounds, and the distance, are unchecked. About a fifth of the library was added after this comparison: most of its magnets, ordered alloys and semimetals, every crystal of over 24 atoms, and those with Pr, Nd or a noble gas.", "properties": {"work of separation": {"bar": "missed, with an error in a change of 1.18 J/m², against a bar of 0.45 and 1.44 for predicting no change", "least_change_taken_as_resolved": "1.45 J/m²"}, "contact potential": {"bar": "missed, with an error in a change of 0.41 eV, against a bar of 0.30 and 0.82 for predicting no change", "least_change_taken_as_resolved": "0.45 eV"}}}, "warnings": ["Nothing tests how far the two crystals would react in time, or whether this interface could be grown. Other faces, endings or oxygen contents can give very different values."], "caution": "Some of these results are doubtful; see the notes after them.", "substrate": {"formula": "VTc", "space_group": "Pm-3m", "lattice_lengths_A": [3.003, 3.003, 3.003], "face": "(110)", "cells_in_the_ending": 1, "outer_planes_before_relaxing": "VTc, VTc at 2.1 Å", "on_the_relaxed_bare_face": "each element's outermost atom lies at a depth of 0.0 Å for V and 0.0 Å for Tc", "bare_work_function_eV": 4.82}, "film": {"formula": "Sn", "space_group": "I4_1/amd", "lattice_lengths_A": [5.836, 5.836, 3.185], "face": "(100)", "cells_in_the_ending": 1, "outer_planes_before_relaxing": "Sn₂, Sn₂ at 2.9 Å", "note": "The lattice lengths are the unstrained crystal's, and the bare levels the strained film's.", "bare_work_function_eV": 4.16}, "fit": "4 cells of Sn(100) on 6 of VTc(110), with [010] along [001], in 76.5 Å² and 104 atoms; the film is strained by +2.9% and +0.0% in the plane and −1.6% along its normal", "values": {"work_of_separation_J_per_m2": 3.04, "shortest_distance_across_A": 2.72, "contact_potential_eV": -0.66}, "standard_errors": {}, "definitions": {"work_of_separation_J_per_m2": "The energy to part the interface into two relaxed slabs, with the film still strained.", "shortest_distance_across_A": "The shortest distance between an atom of the substrate and one of the film.", "contact_potential_eV": "The film's work function less the substrate's, on the bare faces that join."}, "search": ["the learned potential PET-MAD, with D3's dispersion, relaxed 32 placings, and has a work of separation of 3.07 J/m² for this one", "VTc ends, before relaxing and in one cell of its face, in VTc, VTc at 2.1 Å", "Sn ends, before relaxing and in one cell of its face, in Sn₂, Sn₂ at 2.9 Å"], "other_endings": [], "bonding": "shortest distance across 2.72 Å (Sn–Tc, the film's atom first); contacts within 1.17 times their covalent radii and 0.7 Å of both atoms' shortest: Sn–Tc 15.7 per nm² at 2.72–2.92 Å, Sn–V 18.3 per nm² at 2.76–3.41 Å", "structure": {"cell_A": [[6.006, 0.0, 0.0], [0.0, 12.741, 0.0], [0.0, 0.0, 34.56]], "symbols": "V Tc V Tc V Tc V Tc V Tc V Tc V Tc V Tc V Tc V Tc V Tc V Tc V Tc V Tc V Tc V Tc V Tc V Tc V Tc V Tc V Tc V Tc V Tc V Tc V Tc V Tc V Tc V Tc V Tc V Tc V Tc V Tc V Tc V Tc V Tc V Tc Sn Sn Sn Sn Sn Sn Sn Sn Sn Sn Sn Sn Sn Sn Sn Sn Sn Sn Sn Sn Sn Sn Sn Sn Sn Sn Sn Sn Sn Sn Sn Sn", "substrate_atoms": 72, "positions_from_the_learned_potential_A": [[0.01, 2.12, 6.77], [1.51, 12.74, 6.8], [0.0, 12.74, 8.8], [1.5, 2.12, 8.82], [6.01, 2.12, 10.92], [1.5, 12.74, 10.91], [6.0, 12.74, 13.01], [1.5, 2.13, 13.02], [0.01, 2.12, 15.11], [1.49, 0.01, 15.11], [5.98, 0.02, 17.2], [1.51, 2.11, 17.21], [0.01, 6.37, 6.77], [1.51, 4.24, 6.8], [0.0, 4.24, 8.8], [1.5, 6.37, 8.82], [6.01, 6.37, 10.92], [1.5, 4.25, 10.91], [0.0, 4.25, 13.01], [1.5, 6.37, 13.02], [0.01, 6.38, 15.11], [1.51, 4.25, 15.12], [0.01, 4.25, 17.17], [1.52, 6.38, 17.2], [0.01, 10.62, 6.77], [1.51, 8.49, 6.8], [0.0, 8.49, 8.8], [1.5, 10.61, 8.82], [6.01, 10.62, 10.92], [1.5, 8.49, 10.91], [6.0, 8.5, 13.01], [1.5, 10.62, 13.01], [6.0, 10.62, 15.14], [1.49, 8.49, 15.11], [5.99, 8.48, 17.21], [1.47, 10.63, 17.18], [3.01, 2.12, 6.77], [4.51, 12.74, 6.8], [3.01, 12.74, 8.8], [4.51, 2.12, 8.82], [3.0, 2.12, 10.92], [4.51, 12.74, 10.91], [3.0, 12.74, 13.01], [4.51, 2.13, 13.02], [3.01, 2.12, 15.11], [4.5, 0.01, 15.11], [2.99, 0.02, 17.21], [4.52, 2.12, 17.2], [3.01, 6.37, 6.77], [4.51, 4.24, 6.8], [3.01, 4.24, 8.8], [4.51, 6.37, 8.82], [3.0, 6.37, 10.92], [4.51, 4.25, 10.91], [3.0, 4.25, 13.01], [4.5, 6.37, 13.02], [3.01, 6.38, 15.11], [4.51, 4.25, 15.13], [3.02, 4.24, 17.17], [4.52, 6.39, 17.21], [3.01, 10.62, 6.77], [4.51, 8.49, 6.8], [3.01, 8.49, 8.8], [4.51, 10.61, 8.82], [3.0, 10.62, 10.92], [4.51, 8.49, 10.91], [3.0, 8.5, 13.01], [4.5, 10.62, 13.01], [2.99, 10.62, 15.14], [4.5, 8.49, 15.11], [2.97, 8.48, 17.2], [4.48, 10.61, 17.18], [1.07, 7.44, 27.79], [4.07, 4.24, 27.79], [4.08, 5.73, 25.09], [1.08, 5.96, 25.09], [1.07, 7.35, 22.18], [4.0, 4.3, 22.28], [3.06, 5.85, 19.51], [0.06, 5.9, 19.51], [1.07, 10.63, 27.79], [4.07, 7.43, 27.79], [4.08, 8.91, 25.09], [1.08, 9.15, 25.09], [1.16, 10.56, 22.24], [4.08, 7.47, 22.22], [4.44, 8.91, 19.5], [1.44, 9.01, 19.5], [1.07, 1.07, 27.79], [4.07, 10.61, 27.79], [4.08, 12.1, 25.09], [1.08, 12.33, 25.09], [1.06, 1.02, 22.22], [4.16, 10.67, 22.24], [4.45, 12.23, 19.51], [1.44, 12.33, 19.5], [1.07, 4.26, 27.79], [4.07, 1.06, 27.79], [4.08, 2.54, 25.09], [1.08, 2.78, 25.09], [1.0, 4.19, 22.28], [4.06, 1.14, 22.18], [3.06, 2.6, 19.51], [0.05, 2.65, 19.51]], "relaxed_positions_A": [[0.01, 2.12, 6.77], [1.51, 12.74, 6.8], [0.0, 12.74, 8.8], [1.5, 2.12, 8.82], [6.01, 2.12, 10.92], [1.5, 12.74, 10.91], [6.01, 12.74, 13.03], [1.51, 2.13, 13.04], [0.03, 2.12, 15.15], [1.51, 0.02, 15.15], [5.97, -0.01, 17.23], [1.54, 2.1, 17.29], [0.01, 6.37, 6.77], [1.51, 4.24, 6.8], [0.0, 4.24, 8.8], [1.5, 6.37, 8.82], [6.01, 6.37, 10.92], [1.5, 4.25, 10.91], [0.01, 4.25, 13.03], [1.51, 6.37, 13.05], [0.02, 6.38, 15.15], [1.52, 4.24, 15.17], [0.02, 4.27, 17.21], [1.57, 6.37, 17.26], [0.01, 10.62, 6.77], [1.51, 8.49, 6.8], [0.0, 8.49, 8.8], [1.5, 10.61, 8.82], [6.01, 10.62, 10.92], [1.5, 8.49, 10.91], [6.01, 8.5, 13.03], [1.5, 10.62, 13.04], [6.01, 10.62, 15.15], [1.5, 8.49, 15.16], [6.0, 8.49, 17.25], [1.49, 10.64, 17.21], [3.01, 2.12, 6.77], [4.51, 12.74, 6.8], [3.01, 12.74, 8.8], [4.51, 2.12, 8.82], [3.0, 2.12, 10.92], [4.51, 12.74, 10.91], [3.01, 12.74, 13.03], [4.52, 2.12, 13.05], [3.02, 2.11, 15.15], [4.51, 0.01, 15.16], [2.99, 0.0, 17.25], [4.57, 2.12, 17.26], [3.01, 6.37, 6.77], [4.51, 4.24, 6.8], [3.01, 4.24, 8.8], [4.51, 6.37, 8.82], [3.0, 6.37, 10.92], [4.51, 4.25, 10.91], [3.01, 4.24, 13.03], [4.51, 6.37, 13.04], [3.03, 6.37, 15.15], [4.52, 4.25, 15.17], [3.03, 4.22, 17.22], [4.55, 6.39, 17.29], [3.01, 10.62, 6.77], [4.51, 8.49, 6.8], [3.01, 8.49, 8.8], [4.51, 10.61, 8.82], [3.0, 10.62, 10.92], [4.51, 8.49, 10.91], [3.0, 8.5, 13.03], [4.5, 10.62, 13.04], [3.01, 10.62, 15.15], [4.51, 8.48, 15.15], [2.96, 8.51, 17.23], [4.5, 10.6, 17.21], [0.91, 7.43, 27.95], [3.92, 4.24, 27.95], [3.92, 5.72, 25.25], [0.92, 5.95, 25.25], [0.86, 7.15, 22.34], [3.78, 4.49, 22.42], [3.17, 5.67, 19.57], [0.17, 6.0, 19.57], [0.91, 10.62, 27.95], [3.92, 7.42, 27.95], [3.92, 8.9, 25.25], [0.92, 9.14, 25.25], [1.06, 10.37, 22.33], [3.89, 7.66, 22.35], [4.41, 8.86, 19.56], [1.43, 9.16, 19.56], [0.91, 1.06, 27.95], [3.92, 10.61, 27.95], [3.92, 12.09, 25.25], [0.92, 12.33, 25.25], [0.89, 0.83, 22.36], [4.07, 10.86, 22.33], [4.43, 12.08, 19.56], [1.41, 12.38, 19.56], [0.91, 4.25, 27.95], [3.92, 1.05, 27.95], [3.92, 2.53, 25.25], [0.92, 2.77, 25.25], [0.78, 4.0, 22.42], [3.87, 1.33, 22.34], [3.18, 2.49, 19.57], [0.17, 2.83, 19.57]], "largest_force_eV_per_A": 0.07}, "notes_on_the_results": {"warnings": ["In the joined cell, through much of the slab of Sn, some distances between neighbours have changed by about 0.4 Å beyond any strain, so it may no longer have the structure that is named."]}, "run_times": ["structure search with the learned potential PET-MAD and D3 (104 atoms): 89 s on 16 vCPUs (Intel Xeon).", "r²SCAN+rVV10 relaxation of a slab in our DFT code, 3 runs (32 to 104 atoms): 35 to 487 s each on 16 vCPUs (AMD EPYC).", "r²SCAN+rVV10 single point of a slab in our DFT code (104 atoms): 157 s on 60 vCPUs (AMD EPYC).", "r²SCAN+rVV10 single point of a slab in our DFT code, 2 runs (32 to 72 atoms): 33 to 70 s each on 16 vCPUs (AMD EPYC)."]}